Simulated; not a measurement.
{"formula": "Cu2HfSe3", "space_group": "P2_1/m", "property": "effective masses", "method": {"name": "r²SCAN+rVV10 without spin–orbit coupling or phonons, as the bare bands' conductivity masses, averaged over each edge's carriers at 300 K", "program": "The DFT code and BoltzTraP2 26.3.1"}, "notes": ["A carrier's mass is the harmonic mean over directions.", "The distance to the next band is the least at one k-point, among the states within 0.1 eV of the edge.", "Coordinates of k are in the reciprocal axes of the conventional cell.", "The remaining notes are on the crystal's structure and ground state.", "r²SCAN+rVV10 puts Cu's and Ag's filled d levels too high, so such a compound's gap is typically 0.6 to 1.1 eV too narrow, and can close."], "caution": "Some of these results are doubtful; see the notes after them.", "structure": {"cell": {"a": 7.028, "b": 3.747, "c": 9.978, "beta": 101.55}, "sites": [["Cu", "2e", 0.0574, 0.25, 0.4256], ["Cu", "2e", 0.5827, 0.25, 0.0827], ["Hf", "2e", 0.243, 0.25, 0.7073], ["Se", "2e", 0.5869, 0.25, 0.8355], ["Se", "2e", 0.7216, 0.25, 0.491], ["Se", "2e", 0.9357, 0.25, 0.1762]], "relaxed_in": "r²SCAN+rVV10", "starting_structure": "a calculated one from the Alexandria database"}, "values": {"electron_mass_mₑ": 0.58, "electron_masses_by_direction_mₑ": {"along b": 0.24, "at 2° from c": 1.3, "at 2° from the normal to the bc plane": 7.0}, "electron_mass_within_layers_mₑ": 0.42, "electron_density_of_states_mass_mₑ": 1.6, "effective_density_of_conduction_states_at_300_K_per_cm3": 5.2e+19, "conduction_bottom_at": "near k = (0.21, 0, −0.4)", "distance_to_the_next_conduction_band_eV": 0.11, "hole_mass_mₑ": 0.9, "hole_masses_by_direction_mₑ": {"along b": 0.3, "at 2° from a": 32, "at 2° from the normal to the ab plane": 37}, "hole_mass_within_layers_mₑ": 0.6, "hole_density_of_states_mass_mₑ": 3.9, "effective_density_of_valence_states_at_300_K_per_cm3": 1.9e+20, "valence_top_at": "zone-boundary point k = (0.5, 0, 0)", "distance_to_the_next_valence_band_eV": 0.52}, "ground_state": {"method": "r²SCAN+rVV10", "program": "dft", "energy_above_hull_meV_per_atom": 44, "magnetic_order": "none"}, "notes_on_the_results": {"notes": ["The gap of these bands, 0.56 eV, is well under HSE06's with spin–orbit coupling, 1.12, so a light band's mass is probably too light.", "The remaining notes are on the crystal's structure and ground state.", "The crystal lies 44 meV per atom above another structure of this formula, one built by analogy with a form of Cu₂HfTe₃, in space group C2/m."], "on_the_method": {"known_error": "These bands' gap is far from HSE06's, which our tests don't cover, and a light band's mass can then be off by a factor of two or more."}}, "run_times": {"this_property": ["r²SCAN+rVV10 single point with band energies, 6 runs (12 atoms, 100 k-points): from 13 s (bands at 64 k-points) to 28 s (bands at 320 k-points) on 16 vCPUs (AMD EPYC), summing to 2.0 min.", "r²SCAN+rVV10 single point with band energies (12 atoms, 100 k-points, bands at 1 k-point): 23 s on 4 vCPUs (AMD EPYC).", "BoltzTraP2, band interpolation and Boltzmann transport (12 atoms, 3 bands, 616 irreducible k-points): 37 s on 4 vCPUs (AMD EPYC).", "Together these used 37 vCPU-minutes."]}}